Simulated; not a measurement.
{"film": "amorphous TiSi₂O₆", "guest": "Ca", "method": "Plane-wave PAW DFT in our DFT code, at Γ, in fixed periodic cells with one added atom of the guest. Many starts were proposed by a learned potential, and r²SCAN found every structure here, with a cutoff of 330 eV, coarse grids and a held total spin. Energies are single points at those structures, with a free spin and the program's search for lower electronic states, in r²SCAN, r²SCAN+rVV10 and PBEsol at 570 eV, and in HSE06 and DD-PBE0 at 510 eV. (The cutoffs are smooth, and the program's warnings quote their upper ends, 10% higher.) Another method may prefer another site, spin or path than r²SCAN's. DD-PBE0 is PBE0 with 1/ε∞ of exact exchange, here 0.37. A full shell with a wide gap was tested for a magnetic state only in r²SCAN. There is no spin–orbit coupling, and no thermal or zero-point term. A cell's highest filled and lowest empty Kohn–Sham levels are given where they lie at the guest, shifted for its images, which can put them outside the gap.", "cells": "The film is modelled by 5 periodic cells, with no surface, which were chosen from 8 for a low energy and a wide gap. They were quenched from the melt, with springs to keep hot anions from pairing: 3 by the learned potential NEP89, under 1 GPa, at a median of about 10 K/ps and 2 by the learned potential PET-MAD-S 1.6 at a median of about 300 K/ps. The learned potential PET-MAD-S 1.6 then annealed each briefly and kept whichever of 210 or more local disturbances lowered it, and r²SCAN+rVV10 relaxed it to zero stress. This record uses 2 of them.", "check_against_measurements": "We found no measured energy of solution or charge level to check these against. Ten ions' bonds in silica, two silicate glasses and As₂Se₃ were a mean of 3.7% from those in X-ray absorption, and mostly too long, which missed our mark of 3%. The measured ions have compensating charges nearby, which these lack, and six are in a glass of another composition.", "known_errors": "Cells scatter by a median 0.14 eV, and in 10 trials another seed's first search moved the stablest energy by a mean of 0.15 eV (each about 6% of a typical one), and at worst by 0.65 eV. In cells four times as large, 9 energies at charge +1 moved by a mean of 0.02 eV (about 1%), 16 at +2 by 0.10 eV (2%), and 10 at higher charges by 0.25 eV (5%), and at worst by 0.53 eV. About a tenth of charged sites have a potential that is centred away from the guest, and can be further off. VASP's r²SCAN, at the same structures, differed from 21 energies of solution by a mean of 0.04 eV (1.5%). A search twice as hard found a site over 0.1 eV lower for 16 of 81 charges, and ended that much higher for 3. Real films have rarer and deeper sites, and other defects, than a few small cells do, and their density may differ.", "film_alone": {"atoms_in_a_cell": {"O": 72, "Si": 24, "Ti": 12}, "density_g_per_cm3": 2.47, "r²SCAN_permittivity_at_Γ_as_a_median_of_three_cells": {"static": 5.7, "optical": 2.7}, "gap_at_Γ_eV": {"r²SCAN": 3.78, "r²SCAN+rVV10": 3.78, "PBEsol": 3.38, "HSE06": 5.08, "DD-PBE0": 7.1}}, "definitions": "An energy of solution is that of moving one atom from its own crystal (fcc Ca, relaxed in each semilocal method on a dense mesh), or from the vacuum, to the lowest site found in a cell. Any electrons go to or from the middle of that method's gap. A real contact sets another Fermi level, and each eV higher adds the charge × 1 eV, so a negative energy needn't mean that the metal dissolves. A charge is the whole cell's, and needn't be the guest's oxidation state. Its images are corrected by Kumagai and Oba's scheme. Charges from 0 to +2 were tried. A learned potential relaxed over 100 starts in a cell, in its voids and its bonds, and at each charge r²SCAN relaxed the lowest few and some others. In cell 1 r²SCAN also started from low sites found there for Ag and Rh. In cell 2 r²SCAN also started from low sites found there for Ag and Rh. The guest replaces no atom, so a slow reaction with the film could end lower. A charge has values only if r²SCAN leaves no loose electron, hole or spin in the film in at least half of the cells, though the film's own bonds may take up or give a pair of electrons. A level under 0 or over the gap lies in a band. Two of the film's atoms count as bonded up to 0.33 Å over their covalent radii's sum, unless both are Si, Ge, B or P and they share two or more N, O or C neighbours. A bond is listed as broken or made only if their distance also changes by over 0.5 Å, and a metal's contacts with metals, Si or Ge aren't listed.", "stablest_charge_at_mid-gap": {"r²SCAN": "+2", "r²SCAN+rVV10": "+2", "PBEsol": "+2", "HSE06": "+2", "DD-PBE0": "+2"}, "its_mean_energy_of_solution_eV": {"from_its_crystal": {"r²SCAN": -5.23, "r²SCAN+rVV10": -5.39, "PBEsol": -4.79}, "from_the_free_atom": {"r²SCAN": -7.34, "r²SCAN+rVV10": -7.62, "PBEsol": -6.89, "HSE06": -6.98, "DD-PBE0": -7.33}}, "methods_agree_on": {"the_sign_from_its_crystal": true, "the_sign_from_the_free_atom": true}, "by_charge": {"+2": {"mean_from_its_crystal_eV": {"r²SCAN": -5.23, "r²SCAN+rVV10": -5.39, "PBEsol": -4.79}, "mean_from_the_free_atom_eV": {"r²SCAN": -7.34, "r²SCAN+rVV10": -7.62, "PBEsol": -6.89, "HSE06": -6.98, "DD-PBE0": -7.33}, "r²SCAN_lowest_sites": {"cell 1": {"from_its_crystal_eV": -5.24, "charge_correction_in_that_eV": 1.0, "film's_bonds_changed": {"broken": {"Ti–O": 1}, "made": {"Ti–O": 2}}, "neighbours_Å": "O 2.29, O 2.36, O 2.39, O 2.44, O 2.47, O 2.83", "guest's_Bader_charge_e": 1.67, "cell's_moment_μB": 0, "atoms_within_3.6_Å_of_the_guest_xyz": "O 1.72 0.50 1.43; O 0.98 -1.14 -1.81; O -1.50 -1.83 0.37; O 0.41 -1.43 1.94; O -1.86 1.30 -0.97; O 1.41 1.50 -1.95; Si 1.40 -0.51 2.86; O -1.93 2.09 1.53; Si -2.87 1.49 0.35; Ti -0.15 -3.07 1.24; O -1.73 -0.49 -2.84; Si 0.65 -2.75 -1.90; O 0.61 -3.33 -0.40; O -3.33 0.02 0.79; O 0.57 3.39 -0.32; Ti 1.62 0.07 -3.07; Si -2.12 1.06 -2.60; Si -3.09 -1.58 0.67; Si 1.87 2.84 -1.11"}, "cell 2": {"from_its_crystal_eV": -5.23, "charge_correction_in_that_eV": 1.22, "film's_bonds_changed": "none", "neighbours_Å": "O 2.41, O 2.41, O 2.42, O 2.43, O 2.49", "guest's_Bader_charge_e": 1.7, "cell's_moment_μB": 0, "atoms_within_3.6_Å_of_the_guest_xyz": "O -1.43 0.74 1.79; O 0.62 -2.32 -0.28; O -2.29 0.16 -0.76; O 0.26 -0.81 -2.27; O 1.26 2.10 -0.42; Si 0.91 -2.28 -1.89; Ti -2.95 0.97 0.76; O 0.85 2.29 2.11; O -0.07 -2.48 2.13; Si 0.07 -3.41 0.84; O 2.81 -1.08 1.84; Si 1.77 2.94 0.95"}}}}, "charges_with_no_value": {"0": "In r²SCAN an electron lies in the film, away from the guest, in most or all of the cells.", "+1": "In r²SCAN an electron lies in the film, away from the guest, in most or all of the cells."}, "doubts": ["Some of these results are doubtful; see the notes after them."], "notes_on_the_results": {"doubts": ["At charge +2 in cell 1, the film ends 0.06 eV lower in r²SCAN once the guest is taken out again, and that gain isn't counted."]}, "run_times": ["the guest's starting places, by geometry alone, 2 runs: 11 to 12 s each on 4 vCPUs (AMD EPYC 9755).", "relaxations with a learned potential, and not DFT, 12 runs (109 atoms): 3 to 33 s each on one shared H100.", "relaxations at each charge, in r²SCAN at the searches' cutoff, in our DFT code, 2 runs (109 atoms): 45 to 46 s each on one H100.", "relaxations at each charge, in r²SCAN at the searches' cutoff, in our DFT code, 2 runs (109 atoms): 82 to 111 s each on 4 vCPUs (AMD EPYC 9755).", "single points in r²SCAN, then r²SCAN+rVV10, then PBEsol, with the search for lower states, in our DFT code, 4 runs (108 to 109 atoms): 96 to 164 s each on 8 vCPUs (AMD EPYC, AMD EPYC 9755).", "single points in HSE06, then DD-PBE0, with the search for lower states, in our DFT code, 2 runs (108 atoms): 19 to 23 s each on one H200.", "relaxations of the film with the guest taken out, in r²SCAN at the searches' cutoff, in our DFT code, 2 runs (108 atoms): 56 to 108 s each on 4 vCPUs (AMD EPYC 9755).", "single points in r²SCAN, with the search for lower states, in our DFT code (108 atoms): 98 s on 8 vCPUs (AMD EPYC 9755).", "single points in HSE06, then DD-PBE0, with the search for lower states, in our DFT code, 2 runs (109 atoms): 17 to 23 s each on one H100.", "the free atom in r²SCAN, in our DFT code (1 atoms): 54 s on 8 vCPUs (AMD EPYC).", "the free atom in r²SCAN+rVV10, in our DFT code (1 atoms): 56 s on 8 vCPUs (AMD EPYC).", "the free atom in PBEsol, in our DFT code (1 atoms): 7 s on 8 vCPUs (AMD EPYC).", "the free atom in HSE06, in our DFT code (1 atoms): 33 s on 8 vCPUs (AMD EPYC).", "the free atom in DD-PBE0, in our DFT code (1 atoms): 49 s on 8 vCPUs (AMD EPYC 9755).", "the guest's own crystal, relaxed in r²SCAN, in our DFT code (1 atoms): 35 s on 8 vCPUs (AMD EPYC).", "the guest's own crystal, relaxed in r²SCAN+rVV10, in our DFT code (1 atoms): 47 s on 8 vCPUs (AMD EPYC).", "the guest's own crystal, relaxed in PBEsol, in our DFT code (1 atoms): 14 s on 8 vCPUs (AMD EPYC)."]}